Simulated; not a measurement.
{"formula": "K2NpO2Br4", "space_group": "C2/m", "property": "Mössbauer parameters", "of": {"nucleus": "237Np"}, "method": {"name": "r²SCAN", "program": "dft", "known_error": "In our tests its isomer shifts missed 6 measured ones by 6 mm/s on average, of a range of 92."}, "notes": ["The parameters are for atoms at rest. They are calculated with harder PAW data than usual. Velocities are for the γ ray of 59.54 keV. They are calculated without the U, on the structure and in the magnetic order that r²SCAN+U gave. The coupling is eQVzz, for the ground level's tabulated quadrupole moment Q of +3886 mb (Stone, IAEA, INDC(NDS)-0833, 2021).", "The isomer shift is against NpAl₂, from the density at the nucleus by a straight line that is fitted to the measured shifts of 6 sites. So few sites, of which only one is in a metal, make the known error itself unsure. The one of Np(VI) was missed by 16 mm/s when it was left out of the fit. We haven't compared this nucleus's calculated couplings with measured ones.", "Spin–orbit coupling is left out, which can move the gradients at and beside Np. In our tests it moved some heavy elements' by next to nothing, and Bi's in Bi₂Se₃ by over half.", "The gradients are those of the magnetic state, whose order, uneven filling of the orbitals or slight distortion can give a site a gradient or an asymmetry that the structure's symmetry forbids.", "The remaining notes are on the crystal's structure and ground state.", "The ground state's moments on neptunium are the spins alone, without the orbital moments that spin–orbit coupling brings. The real moments on neptunium, and their order, may be quite different, or they may vanish.", "With spin–orbit coupling a gap in r²SCAN+U is usually too narrow, so it needn't be nearer the real one than the gap without.", "r²SCAN+U can choose the wrong magnetic order, or give one to a crystal that really has none."], "caution": "The crystal's structure or ground state is in some doubt; see the notes after the results.", "values": {"sites": {"Np": {"isomer_shift_mm_per_s": -40, "quadrupole_coupling_mm_per_s": null}}}, "structure": {"cell": {"a": 11.839, "b": 7.842, "c": 5.703, "beta": 89.37}, "sites": [["K", "4i", 0.3498, 0, 0.7451], ["Np", "2a", 0, 0, 0], ["O", "4i", 0.107, 0, 0.2074], ["Br", "8j", 0.1182, 0.2605, 0.7561]], "relaxed_in": "r²SCAN+U (U = 1 eV on Np)", "starting_structure": "a calculated one, made by putting other elements into a structure from the Materials Project or the Crystallography Open Database and relaxing it with the learned potential PET-OMat"}, "ground_state": {"method": "r²SCAN+U", "program": "dft", "energy_above_hull_meV_per_atom": 54, "magnetic_order": "antiferromagnetic", "kind_of_order_is_decided_in_this_method": false}, "notes_on_the_results": {"notes": ["At Np the calculation gives a quadrupole coupling eQVzz of +168.01 mm/s, from Vzz = +85.9 towards a neighbouring O and η = 0.06, with Vzz in 10²¹ V/m².", "No quadrupole coupling is given as a value, since the f shell may be partly filled, and this calculation can't be relied on for which of its orbitals are filled.", "No hyperfine field is given, since at Np it usually comes mostly from the 5f electrons' orbital moment, which needs spin–orbit coupling.", "The remaining notes are on the crystal's structure and ground state.", "The magnetic order is undecided, since the lowest states are too close to rank with confidence.", "The gap depends on the order: in r²SCAN+U and on the same k-points, another state, with a net moment of 1.0 μB per formula unit, has a gap that is 0.09 eV narrower.", "The electrons with a U may settle in several states, and this is the lowest that a search found in this cell."]}, "run_times": {"this_property": ["r²SCAN single point, 2 runs (18 atoms, spin-polarised): 29 s (24 k-points) and 2.1 min (80 k-points) on 16 vCPUs (Intel Xeon).", "r²SCAN single point with electric field gradients (18 atoms, 80 k-points, spin-polarised, 800 eV cutoff): 5.1 min on 16 vCPUs (Intel Xeon).", "Together these used 2.1 vCPU-hours."]}}